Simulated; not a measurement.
{"formula": "PrAsO4", "space_group": "I4_1/a", "property": "relaxed structure and formation energy", "method": {"name": "r²SCAN", "program": "our DFT code", "known_error": "On compounds of trivalent lanthanides with 4f in the core in our tests, it missed measured volumes by 1.5% and five formation enthalpies by 0.1 eV per atom on average. Its competing phases and elements may have used any of our builds. Put on one zero, their energies agreed within 0.13 meV per atom in nine of ten, but about one magnetic run in fifty ended in another state."}, "notes": ["A learned potential took the relaxation's first steps, and DFT finished it. No distortion of lower symmetry was looked for, except any that an order of spins or orbitals brings, so the crystal may be unstable against one.", "The hull is built from a list of measured and predicted phases of these elements, in the same method. Most of those were relaxed by a learned potential and then loosely by DFT, which in a few left the potential's cell as it was.", "The formation energy is relative to double hcp Pr, black As (not its usual form) and O₂ molecules.", "Pr is calculated as trivalent, with its 4f electrons held in the core, so their moment and levels are left out. Its PAW file is pslibrary's, regenerated with an added f projector that was set by agreement with VASP.", "Holding 4f in the core leaves false steps in formation energy from one lanthanide to the next. In our tests against measurement, and relative to La₂O₃, the sesquioxides in plain r²SCAN are bound too weakly by 0.4 eV for each Pr, 0.25 for Nd and 0.1 for Sm, and too strongly by up to 0.1 for Tb to Er and 0.2 for Tm. Gd's and Lu's, with 4f in the valence, are 0.15 and 0.2 too weak on that scale. The steps are smaller in alloys. The energy above the hull mostly cancels these steps. A frozen 4f shell overstates the lanthanides' contraction. In our r²SCAN tests against measured cells, insulators' volumes were typically 2% too large with Pr or Nd and 1 to 2% too small with Dy to Tm, against 0.5% too large with Y, La or Lu. Pr's filled 4f level can really lie above the anions' bands, and narrow the gap greatly. Pr₂O₃'s measured optical gap is 3.9 eV (quoted by Boust et al., arXiv:2110.00400), while in our test HSE06 gave 5.3 with Pr's 4f shell frozen.", "The gap in r²SCAN is usually too narrow, unless a real 4f level lies inside it."], "structure": {"origin_choice": 2, "cell": {"a": 5.15, "c": 11.743}, "sites": [["Pr", "4a", 0, 0.25, 0.125], ["As", "4b", 0, 0.25, 0.625], ["O", "16f", 0.1324, 0.0049, 0.702]], "relaxed_in": "r²SCAN", "before_relaxation": {"source": "a calculated one from the Materials Project", "space_group": "I4_1/a", "origin_choice": 2, "cell": {"a": 5.153, "c": 11.718}, "sites": [["Pr", "4a", 0, 0.25, 0.125], ["As", "4b", 0, 0.25, 0.625], ["O", "16f", 0.1341, 0.0045, 0.7024]]}}, "values": {"formation_energy_eV_per_atom": -2.555, "energy_above_hull_meV_per_atom": 0, "band_gap_eV": 5.03, "gap_is_direct": true, "least_direct_gap_eV": 5.03, "density_g_per_cm3": 5.97, "volume_Å3_per_atom": 12.98, "magnetic_order_without_4f_moments": "none", "dimensions_of_bonding": 3, "is_polar": false, "nearest_neighbours_Å": {"As–O": 1.7, "Pr–O": 2.47}, "neighbours": {"Pr": "8 O (4 at 2.47 and 4 at 2.51 Å) [PrO₈ triangular dodecahedron]", "As": "4 O at 1.70 Å [AsO₄ tetrahedron, angles 107 to 116°]", "O": "1 As at 1.70 Å and 2 Pr at 2.47 and 2.51 Å"}, "shortest_distances_of_other_pairs_Å": {"Pr–Pr": 3.91}, "lowest_mixture_of_other_formulas": [{"formula": "PrAs3O9", "space_group": "C222_1", "share_of_atoms": 0.542, "formation_energy_eV_per_atom": -1.797, "structure_is_by_analogy": true}, {"formula": "Pr3AsO7", "space_group": "Cmcm", "share_of_atoms": 0.458, "formation_energy_eV_per_atom": -2.948, "structure_is_by_analogy": true}], "energy_above_that_mixture_meV_per_atom": -231}, "notes_on_the_results": {"notes": ["Through its 8 O, Pr shares edges with 4 Pr, and corners with 8 As. Through its 4 O, As shares corners with 8 Pr.", "Another structure of this formula, one built by analogy with a form of LaAsO₄, in space group P2_1/c, lies 1 meV per atom above the crystal, which counts as a tie, and its volume is about 5% larger.", "The relaxed crystal is itself among the listed phases, one from the Materials Project, and the Materials Project or the COD lists a sample in its space group.", "No moments survive from a start with parallel spins.", "The band gap is direct, at Γ."]}, "run_times": {"relaxation_and_ground_state": ["Our DFT code, r²SCAN single point, 2 runs (12 atoms): 10 s (75 k-points, spin-polarised) and 10 s (245 k-points) on 4 vCPUs (AMD EPYC).", "Our DFT code, r²SCAN relaxation (12 atoms, 75 k-points, 5 steps): 12 s on 4 vCPUs (AMD EPYC).", "Our DFT code, r²SCAN single point with band energies, 2 runs (12 atoms, 75 k-points): 8 s (bands at 11 k-points) and 14 s (bands at 80 k-points) on 4 vCPUs (AMD EPYC).", "Together these used 3.6 vCPU-minutes."]}}